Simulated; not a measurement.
{"formula": "Cs3CrSe4", "space_group": "Aem2", "property": "Bader charges", "method": {"name": "r²SCAN+rVV10, with Bader's analysis of the density", "program": "our DFT code", "known_error": "In our tests on over 100 crystals, our DFT code's and VASP's mean charges of an element differed by 0.01 e in the median, and by about 0.3 e at most, in perchlorates, where our DFT code's match a calculation with all the electrons."}, "notes": ["Sites are numbered by element in the order of the structure's list, and are given only where an element's atoms differ by 0.05 e or more.", "A Bader charge is not an oxidation state: in a salt it's usually smaller, and in an alloy it also counts how the atoms share the space.", "Our own script averages the atoms' charges, and gives any maximum of the density on a bond between two like atoms of a non-metal or metalloid to those atoms.", "Electrons between the atoms, as in an electride, count as an atom's unless the density has a maximum there.", "The remaining notes are on the crystal's structure and ground state.", "Without a U, r²SCAN+rVV10 can turn an insulating sulfide or selenide with moments into a metal, as r²SCAN did GaV₄S₈ in our tests, though most such metals had no gap in HSE06 either.", "r²SCAN+rVV10 can give a metal moments that are too large, or that the real one lacks, and can choose the wrong order."], "caution": "The crystal's structure or ground state is in some doubt; see the notes after the results.", "values": {"mean_charges_e": {"Cs": 0.78, "Cr": 1.21, "Se": -0.89}, "charges_of_unlike_sites_e": {"Se1": -0.98, "Se2": -0.87, "Se3": -0.86}, "mean_basin_volumes_Å3": {"Cs": 39.2, "Cr": 11.6, "Se": 42.1}}, "structure": {"cell": {"a": 12.828, "b": 10.902, "c": 8.566}, "sites": [["Cs", "4a", 0, 0, 0], ["Cs", "4b", 0.5, 0, 0.1669], ["Cs", "4c", 0.2096, 0.25, 0.1484], ["Cr", "4c", 0.2468, 0.25, 0.6445], ["Se", "4c", 0.0836, 0.25, 0.7526], ["Se", "4c", 0.3729, 0.25, 0.8283], ["Se", "8d", 0.2648, 0.0817, 0.494]], "relaxed_in": "r²SCAN+rVV10", "starting_structure": "a calculated one, made by putting other elements into a structure from the Materials Project or the Crystallography Open Database and relaxing it with the learned potential PET-OMat"}, "ground_state": {"method": "r²SCAN+rVV10", "program": "our DFT code", "energy_above_hull_meV_per_atom": 96, "magnetic_order": "ferromagnetic", "kind_of_order_is_decided_in_this_method": false}, "notes_on_the_results": {"notes": ["The remaining notes are on the crystal's structure and ground state.", "The crystal's relaxation began in space group I-43m with 8 atoms in the primitive cell, and didn't keep that symmetry.", "Another structure of this formula, one from Alexandria in space group Pnma, lies 65 meV per atom below the crystal.", "The magnetic order is undecided, since the lowest states are too close to rank with confidence.", "The ground state's Fermi level lies about 0.3 eV below a gap of about 0.8 eV, with 2 holes between them for every 16 atoms."]}, "run_times": {"this_property": ["Our DFT code, r²SCAN+rVV10 single point with Bader charges (32 atoms, 128 k-points, spin-polarised): 7.0 min on 16 vCPUs (AMD EPYC)."]}}